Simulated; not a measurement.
{"formula": "IrAl3", "space_group": "P6_3/mmc", "property": "Raman spectrum", "method": {"name": "harmonic modes at Γ, from force constants by perturbation theory in r²SCAN", "program": "The DFT code, with our own scripts for the modes and their symmetries", "known_error": "In our tests on 8 metals, half of 23 measured Raman lines were met within 2.1%, but three were 13 to 15% off."}, "notes": ["The lines' areas aren't calculated.", "The k-points can move a metal's low modes far: in our tests a denser mesh raised one by half in one metal, and made a large imaginary one real in another.", "The values leave out spin–orbit coupling."], "caution": "Some of these results are doubtful; see the notes after them.", "structure": {"cell": {"a": 4.271, "c": 7.743}, "sites": [["Ir", "2c", "1/3", "2/3", 0.25], ["Al", "2b", 0, 0, 0.25], ["Al", "4f", "1/3", "2/3", 0.5798]], "relaxed_in": "r²SCAN", "starting_structure": "a calculated one from the Materials Project"}, "values": {"lines_allowed_by_symmetry": 5, "strongest_line_cm-1": null, "strongest_line_percent_of_area": null, "strongest_line_efficiency_1e-9_per_cm_per_sr": null, "total_efficiency_1e-9_per_cm_per_sr": null, "lines": [{"frequency_cm-1": 75, "symmetry": "E2g", "kinetic_energy_and_motion": "Ir 91%"}, {"frequency_cm-1": 284, "symmetry": "E1g", "kinetic_energy_and_motion": "Al 100%"}, {"frequency_cm-1": 284, "symmetry": "E2g", "kinetic_energy_and_motion": "Al 95%"}, {"frequency_cm-1": 395, "symmetry": "E2g", "kinetic_energy_and_motion": "Al 96%"}, {"frequency_cm-1": 399, "symmetry": "A1g", "kinetic_energy_and_motion": "Al 100%"}], "optical_modes_by_where_symmetry_allows_them": {"Raman": "A1g + E1g + 3E2g", "infrared": "2A2u + 2E1u", "neither Raman nor infrared": "3B1g + B2u + E2u"}}, "ground_state": {"method": "r²SCAN", "program": "dft", "energy_above_hull_meV_per_atom": 0, "magnetic_order": "none"}, "notes_on_the_results": {"notes": ["In r²SCAN the crystal has no gap, so any laser would be in resonance.", "A separate calculation of its harmonic spectrum, by frozen waves, found no imaginary mode at its own wavevectors."]}, "run_times": {"this_property": ["r²SCAN DFPT Γ-point phonons with their ground state (8 atoms, 1,008 k-points): 2.0 min on 16 vCPUs (AMD EPYC)."]}}